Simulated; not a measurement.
{"material": "amorphous SiO₂/largely crystalline HfO₂ with an oxide layer of 50% Al and 50% Ca, at 3.6×10¹⁴ cations/cm²", "family": "thinner and thicker dipole layers between amorphous silica and largely crystalline hafnia", "design": {"dopant": "Al", "codopant": "Ca", "share": 50, "cations": 4}, "added_cations_1e14_per_cm2": {"Al": 1.81, "Ca": 1.81}, "method": "Learned potentials made this structure. NEP89 quenched the two films, and PET-MAD relaxed them, and then, with every mass set to 25 u, melted the middle of the stack at 5000 K, held it at 3200 K for 4.5 ps, cooled it to 1400 K in 9 ps and then to 100 K, and relaxed it. r²SCAN at 500 eV (PAW, Γ point, dipole correction) then relaxed it for up to 12 steps, towards 0.12 eV/Å. Atoms tagged 0 stayed where the potentials put them, and those tagged 2 moved as one body. The undoped stacks' and crystalline oxides' values were calculated beforehand in the DFT code, with the same PAW files. A threshold shift is the vacuum step of a blank, which is the same stack with a layer of HfO₂, less this stack's. The blank's layer has as many cations as this one. What HSE06 adds to the blank is taken from a blank with eight. No cell was tested for whether bonds still join the silica to the hafnia.", "check_against_measurements": "At this dose the method failed its check. With La, Al and Y, mean shifts from the blank were 0.165 V off, where predicting no shift gives 0.166, though the three came out in the measured order. From the stack with no layer, which wasn't the check's zero, they were 0.05 V off. The measured values were interpolated or scaled from other doses, and the other elements and quantities are unchecked at this one. Measured with Al alone, in other stacks: +40 mV for each 10¹⁴/cm² (Suarez-Segovia et al., IEEE Electron Device Letters), and +0.12 V for 0.56 nm of its oxide (Zheng et al., IEEE Transactions on Electron Devices, 2022). No measured shift was compared for Ca.", "limits": "There is no silicon channel, gate metal or fixed charge, and the layer was put at the interface by hand. The potentials have no explicit long-range electrostatics. PET-MAD's energies favour large dipoles more than r²SCAN's do, so it probably exaggerates differences between layers. The slab's free faces can set its gap. The melt's height is fixed by an assumed volume for each oxide, which the added thickness mostly repeats.", "note": "This is one small glass. Its step scatters from glass to glass by 0.6 to 1.2 V, depending on the layer, so only the mean of many is a prediction. A state's shares are as the DFT code divides it among the atoms, and another division would give other shares.", "zero_of_the_shifts": "The blank only adds HfO₂ to HfO₂, which should shift nothing, yet its vacuum step lies 0.21 ± 0.05 V from that of the stack with no layer, for an unknown cause. So the zero of these shifts is unsure by about that much, and those from the blank were mostly more negative than the measured ones.", "threshold_shift_of_all_cells_V": {"mean": -0.305, "standard_error": 0.076, "cells": 128, "mean_from_the_stack_with_no_layer": -0.091}, "r2SCAN": {"vacuum_step_hafnia_less_silica_eV": -0.433, "slab_gap_eV": 3.947, "highest_filled_state_shares": {"Si": 0.0, "O": 0.94, "Hf": 0.06, "Ca": 0.0, "Al": 0.0}, "lowest_empty_state_shares": {"Si": 0.28, "O": 0.64, "Hf": 0.03, "Ca": 0.01, "Al": 0.04}, "threshold_shift_V": -1.01, "largest_force_left_eV_per_angstrom": 0.073, "dopants": {"Al": {"effective_coordination_number": 3.62, "oxygen_bond_angstrom": 1.751, "share_of_its_oxygens_on_Si": 0.5, "share_of_its_oxygens_on_Hf": 0.5}, "Ca": {"effective_coordination_number": 6.3, "oxygen_bond_angstrom": 2.504, "share_of_its_oxygens_on_Si": 0.36, "share_of_its_oxygens_on_Hf": 0.86}}, "Si_O_Si_bridges": 44, "oxygens_on_one_Si": 8, "O_O_bonds": 0}, "structure_from_the_learned_potentials": {"cell_angstrom": [10.5, 10.5, 27.0], "elements": "Si O O O O O O Si O Si O O Si O Si Si O O O O O O O Si O Si Si Si O Si O O Si O Si O O O Si Si O O O O O O Si Si O O O O O O Si Si O O O O O Si Si O O O O Si O Si O Si Hf O O Hf O O Hf Hf Hf O O Hf O O Hf O O O O O O Hf Hf O O Hf O O O O O O O O Hf O O Hf O O Hf Hf O O Hf O O O O O O Hf O Hf O O O Hf O O O Hf Hf Hf Hf O O O O O Hf Hf O O O Ca Al O O Ca Al", "tags": "111010101010111010011001010101100011111010010110000111001101001101000001211112221112221121212212111211121112221221221211222121111212212121212222111111111", "positions_angstrom": [[8.304, 3.594, 11.442], [3.479, 10.199, 9.956], [3.379, 6.615, 15.378], [4.388, 4.452, 5.905], [2.392, 8.941, 11.792], [7.135, 4.186, 5.838], [0.695, 10.185, 13.808], [8.097, 5.47, 6.214], [7.105, 2.584, 11.876], [2.338, 1.19, 5.65], [6.413, 1.311, 9.648], [5.652, 2.505, 7.283], [5.546, 7.562, 9.519], [6.724, 6.448, 9.812], [9.06, 5.188, 13.884], [0.326, 8.301, 8.275], [8.298, 8.119, 11.714], [5.387, 7.601, 7.883], [7.51, 8.94, 6.816], [6.986, 0.068, 12.031], [4.729, 9.254, 15.908], [2.685, 3.723, 7.618], [7.8, 0.941, 7.407], [0.788, 2.793, 10.868], [9.202, 10.196, 5.261], [6.303, 1.325, 11.26], [0.176, 9.542, 5.592], [0.966, 5.556, 12.241], [9.549, 5.746, 5.513], [3.41, 1.125, 10.68], [0.164, 6.813, 11.53], [5.148, 8.707, 5.621], [6.307, 1.23, 8.054], [0.181, 9.492, 7.206], [2.87, 8.7, 10.263], [2.292, 6.137, 12.994], [9.612, 8.029, 9.338], [3.981, 7.521, 10.038], [7.322, 5.2, 8.946], [5.132, 10.328, 5.877], [8.355, 4.873, 12.42], [1.743, 5.409, 5.677], [5.978, 4.854, 8.119], [1.363, 4.262, 11.288], [0.517, 6.892, 7.484], [3.45, 2.166, 9.457], [3.466, 5.587, 14.046], [0.481, 6.482, 5.91], [0.49, 7.967, 5.125], [2.345, 2.781, 5.192], [3.814, 0.568, 5.332], [6.105, 8.785, 10.453], [1.672, 8.503, 9.185], [9.748, 2.737, 11.376], [2.765, 4.144, 6.047], [6.256, 7.944, 6.552], [7.938, 4.105, 9.956], [6.182, 8.533, 13.288], [8.501, 5.274, 7.789], [4.691, 1.396, 11.633], [6.557, 0.323, 5.214], [7.849, 10.387, 6.145], [6.889, 8.912, 11.884], [10.344, 9.586, 11.234], [1.267, 0.123, 5.02], [0.924, 2.541, 9.28], [5.297, 0.058, 7.503], [2.272, 2.344, 8.363], [1.971, 1.234, 7.233], [5.749, 4.013, 6.729], [7.004, 6.656, 5.934], [9.745, 8.126, 10.971], [10.006, 2.162, 21.545], [7.107, 8.878, 16.022], [7.01, 3.748, 18.278], [10.476, 5.369, 17.942], [7.254, 7.506, 18.302], [3.608, 3.91, 21.971], [2.165, 7.409, 20.45], [4.756, 5.659, 21.538], [3.35, 0.08, 16.497], [9.92, 7.397, 17.978], [4.745, 7.113, 17.659], [10.004, 5.661, 21.553], [6.006, 5.66, 19.953], [6.048, 0.408, 21.919], [1.195, 2.154, 17.79], [1.853, 4.137, 18.336], [8.856, 7.412, 21.98], [2.125, 0.335, 18.346], [8.859, 0.418, 21.98], [8.603, 1.373, 15.383], [8.857, 3.91, 21.975], [4.754, 9.156, 21.543], [8.486, 7.418, 16.408], [0.755, 9.154, 19.968], [4.579, 4.503, 17.655], [8.209, 3.124, 16.515], [6.614, 6.298, 15.852], [0.799, 3.912, 21.918], [8.558, 5.396, 17.16], [3.177, 4.063, 14.477], [10.36, 0.483, 17.491], [3.283, 9.158, 20.156], [9.982, 3.293, 17.543], [1.871, 9.238, 16.247], [3.068, 5.972, 17.391], [8.535, 2.162, 20.156], [0.799, 0.411, 21.918], [7.421, 7.411, 20.446], [8.501, 4.043, 14.838], [3.607, 7.409, 21.97], [10.006, 9.16, 21.555], [6.273, 5.714, 17.787], [8.534, 9.163, 20.169], [3.28, 5.659, 20.154], [10.276, 0.364, 15.453], [0.762, 2.16, 19.962], [4.784, 0.421, 17.9], [7.316, 0.2, 18.358], [0.754, 5.664, 19.966], [3.286, 2.158, 20.161], [6.048, 3.916, 21.918], [5.232, 2.482, 17.92], [3.608, 0.407, 21.974], [6.093, 9.296, 17.82], [1.285, 1.846, 15.675], [6.279, 2.329, 16.281], [2.078, 7.438, 18.385], [7.422, 0.412, 20.452], [1.141, 5.852, 16.455], [8.533, 5.662, 20.165], [6.047, 7.406, 21.914], [5.43, 7.563, 14.913], [7.419, 3.912, 20.446], [0.637, 9.055, 17.841], [4.754, 2.159, 21.55], [9.891, 8.896, 15.977], [6.008, 2.166, 19.968], [4.896, 6.082, 13.55], [0.798, 7.411, 21.928], [6.009, 9.155, 19.961], [2.17, 3.909, 20.445], [2.171, 0.408, 20.447], [0.134, 4.956, 13.485], [9.083, 6.669, 14.549], [3.863, 1.101, 14.812], [6.379, 0.483, 14.858], [2.942, 2.531, 15.233], [1.835, 1.412, 11.446], [3.28, 2.314, 17.012], [1.042, 7.627, 14.807], [1.159, 10.13, 12.181]]}, "structure_after_r2SCAN": {"cell_angstrom": [10.5, 10.5, 27.0], "elements": "Si O O O O O O Si O Si O O Si O Si Si O O O O O O O Si O Si Si Si O Si O O Si O Si O O O Si Si O O O O O O Si Si O O O O O O Si Si O O O O O Si Si O O O O Si O Si O Si Hf O O Hf O O Hf Hf Hf O O Hf O O Hf O O O O O O Hf Hf O O Hf O O O O O O O O Hf O O Hf O O Hf Hf O O Hf O O O O O O Hf O Hf O O O Hf O O O Hf Hf Hf Hf O O O O O Hf Hf O O O Ca Al O O Ca Al", "tags": "111010101010111010011001010101100011111010010110000111001101001101000001211112221112221121212212111211121112221221221211222121111212212121212222111111111", "positions_angstrom": [[8.302, 3.55, 11.381], [3.483, 10.184, 9.934], [3.402, 6.48, 15.156], [4.388, 4.452, 5.905], [2.411, 8.895, 11.762], [7.135, 4.186, 5.838], [0.668, 10.028, 13.699], [8.097, 5.47, 6.214], [7.102, 2.572, 11.873], [2.338, 1.19, 5.65], [6.419, 1.31, 9.641], [5.652, 2.505, 7.283], [5.564, 7.542, 9.507], [6.734, 6.421, 9.812], [9.111, 5.125, 13.728], [0.326, 8.301, 8.275], [8.328, 8.145, 11.684], [5.387, 7.601, 7.883], [7.51, 8.94, 6.816], [6.981, 0.054, 12.001], [4.745, 9.158, 15.693], [2.685, 3.723, 7.618], [7.8, 0.941, 7.407], [0.766, 2.742, 10.81], [9.202, 10.196, 5.261], [6.3, 1.321, 11.248], [0.176, 9.542, 5.592], [0.984, 5.516, 12.088], [9.549, 5.746, 5.513], [3.413, 1.108, 10.661], [0.17, 6.806, 11.444], [5.148, 8.707, 5.621], [6.307, 1.23, 8.054], [0.181, 9.492, 7.206], [2.889, 8.674, 10.237], [2.343, 6.069, 12.779], [9.586, 8.02, 9.288], [4.009, 7.503, 10.03], [7.326, 5.175, 8.944], [5.132, 10.328, 5.877], [8.39, 4.891, 12.259], [1.743, 5.409, 5.677], [5.978, 4.854, 8.119], [1.343, 4.231, 11.117], [0.517, 6.892, 7.484], [3.449, 2.162, 9.449], [3.508, 5.475, 13.817], [0.481, 6.482, 5.91], [0.49, 7.967, 5.125], [2.345, 2.781, 5.192], [3.814, 0.568, 5.332], [6.155, 8.798, 10.362], [1.691, 8.474, 9.157], [9.734, 2.677, 11.329], [2.765, 4.144, 6.047], [6.256, 7.944, 6.552], [7.912, 4.013, 9.886], [6.14, 8.479, 13.158], [8.501, 5.274, 7.789], [4.694, 1.382, 11.608], [6.557, 0.323, 5.214], [7.849, 10.387, 6.145], [6.898, 8.898, 11.814], [10.387, 9.584, 11.105], [1.267, 0.123, 5.02], [0.894, 2.465, 9.23], [5.297, 0.058, 7.503], [2.272, 2.344, 8.363], [1.971, 1.234, 7.233], [5.749, 4.013, 6.729], [7.004, 6.656, 5.934], [9.755, 8.127, 10.914], [10.051, 2.045, 21.309], [7.123, 8.748, 15.806], [7.05, 3.623, 18.044], [10.511, 5.248, 17.722], [7.278, 7.387, 18.075], [3.653, 3.794, 21.736], [2.211, 7.293, 20.214], [4.802, 5.542, 21.302], [3.362, -0.033, 16.263], [9.96, 7.267, 17.785], [4.787, 6.983, 17.347], [10.049, 5.545, 21.317], [6.051, 5.543, 19.717], [6.093, 0.292, 21.683], [1.234, 2.049, 17.568], [1.89, 4.032, 18.096], [8.902, 7.296, 21.744], [2.175, 0.226, 18.105], [8.905, 0.301, 21.744], [8.588, 1.275, 15.182], [8.902, 3.793, 21.739], [4.8, 9.04, 21.307], [8.518, 7.312, 16.232], [0.801, 9.038, 19.732], [4.61, 4.38, 17.433], [8.231, 3.035, 16.303], [6.671, 6.165, 15.627], [0.844, 3.796, 21.682], [8.59, 5.271, 16.939], [3.187, 3.947, 14.214], [10.398, 0.377, 17.308], [3.329, 9.041, 19.92], [10.014, 3.17, 17.311], [1.911, 9.098, 16.039], [3.088, 5.839, 17.163], [8.58, 2.046, 19.92], [0.845, 0.295, 21.682], [7.466, 7.295, 20.21], [8.551, 3.935, 14.612], [3.653, 7.293, 21.734], [10.052, 9.044, 21.319], [6.304, 5.589, 17.557], [8.579, 9.047, 19.933], [3.325, 5.543, 19.918], [10.247, 0.278, 15.303], [0.808, 2.044, 19.726], [4.814, 0.317, 17.657], [7.357, 0.103, 18.109], [0.799, 5.548, 19.73], [3.332, 2.042, 19.925], [6.094, 3.8, 21.682], [5.263, 2.366, 17.686], [3.654, 0.291, 21.738], [6.131, 9.208, 17.599], [1.279, 1.751, 15.449], [6.293, 2.234, 16.044], [2.123, 7.31, 18.15], [7.467, 0.296, 20.216], [1.16, 5.74, 16.222], [8.578, 5.546, 19.929], [6.093, 7.289, 21.678], [5.432, 7.432, 14.774], [7.464, 3.796, 20.21], [0.676, 8.927, 17.624], [4.8, 2.043, 21.314], [9.901, 8.804, 15.819], [6.054, 2.049, 19.732], [4.947, 5.969, 13.348], [0.843, 7.295, 21.692], [6.054, 9.039, 19.725], [2.215, 3.793, 20.209], [2.216, 0.292, 20.211], [0.183, 4.881, 13.33], [9.142, 6.602, 14.376], [3.827, 0.981, 14.56], [6.373, 0.361, 14.663], [2.936, 2.42, 14.997], [1.835, 1.388, 11.41], [3.307, 2.208, 16.764], [1.045, 7.559, 14.588], [1.174, 10.084, 12.103]]}, "run_times": ["melt and quench of 2 cells with the learned potential PET-MAD, 64 runs (153 atoms): 3,004 to 7,152 s each on 4 vCPUs (AMD EPYC).", "r²SCAN relaxation, 128 runs (153 atoms): 80 to 699 s each on 16 vCPUs (AMD EPYC, Intel Xeon).", "HSE06 single point, 4 runs (153 atoms): 375 to 753 s each on 16 vCPUs (AMD EPYC, Intel Xeon)."]}